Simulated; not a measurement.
{"material": "amorphous SiO₂/largely crystalline HfO₂ with an oxide layer of 75% Y and 25% Gd", "family": "dipole layers between amorphous silica and largely crystalline hafnia", "design": {"dopant": "Y", "codopant": "Gd", "share": 25}, "added_cations_1e14_per_cm2": {"Gd": 1.81, "Y": 5.44}, "method": "Learned potentials made this structure. NEP89 quenched the two films, and PET-MAD relaxed them, and then, with every mass set to 25 u, melted the middle of the stack at 5000 K, held it at 3200 K for 4.5 ps, cooled it to 1400 K in 9 ps and then to 100 K, and relaxed it. r²SCAN in VASP at 420 eV (PAW, Γ point, dipole correction) then relaxed it for up to 12 steps, towards 0.12 eV/Å. Atoms tagged 0 stayed where the potentials put them, and those tagged 2 moved as one body. A threshold shift is the vacuum step of a blank, which is the same stack with a layer of HfO₂, less this stack's. The learned potential is poor for open 4f shells, so it melted Y in place of Gd, and only the DFT relaxation tells the two apart. There Gd is trivalent, with its 4f electrons held in the core, so their levels are left out of the gap. Our DFT code has no PAW file of Eu, Gd or Yb with 4f in the core, so VASP calculated these cells. The undoped ones are our DFT code's.", "check_against_measurements": "This method missed its check: for six elements, differences between mean shifts were 0.32 V off, where 0.25 was allowed and predicting no change gives 0.44. That supports a large change's direction, and not its size. The other quantities are unchecked. Measured with Gd alone, in other stacks: about −0.35 V from a cap of unknown dose, though +0.11 V without the gate's silicon overlayer (Caraveo-Frescas et al., Applied Physics Letters, 2012). Measured with Y alone, in other stacks: −0.14 V for 0.1 nm of its oxide, and −0.22 V for 0.7 nm (Zheng et al., IEEE Transactions on Electron Devices, 2022).", "limits": "There is no silicon channel, gate metal or fixed charge, and the layer was put at the interface by hand. The potentials have no explicit long-range electrostatics. PET-MAD's energies favour large dipoles more than r²SCAN's do, so it probably exaggerates differences between layers. The slab's free faces can set its gap. The melt's height is fixed by an assumed volume for each oxide, which the added thickness mostly repeats.", "note": "This is one small glass. Its step scatters from glass to glass by 0.6 to 1.2 V, depending on the layer, so only the mean of many is a prediction. A state's shares are of its weight inside VASP's PAW spheres, and another division would give other shares.", "zero_of_the_shifts": "The blank only adds HfO₂ to HfO₂, which should shift nothing, yet its vacuum step lies 0.26 ± 0.05 V from that of the stack with no layer, for an unknown cause. So the zero of these shifts is unsure by about that much, and those from the blank were mostly more negative than the measured ones.", "threshold_shift_of_all_cells_V": {"mean": -0.417, "standard_error": 0.066, "cells": 128, "mean_from_the_stack_with_no_layer": -0.152}, "r2SCAN": {"vacuum_step_hafnia_less_silica_eV": -0.189, "slab_gap_eV": 4.043, "highest_filled_state_shares": {"O": 0.87, "Si": 0.0, "Hf": 0.09, "Gd": 0.0, "Y": 0.03}, "lowest_empty_state_shares": {"O": 0.48, "Si": 0.27, "Hf": 0.05, "Gd": 0.07, "Y": 0.13}, "threshold_shift_V": -0.727, "largest_force_left_eV_per_angstrom": 0.19, "dopants": {"Gd": {"effective_coordination_number": 4.76, "oxygen_bond_angstrom": 2.29, "share_of_its_oxygens_on_Si": 0.27, "share_of_its_oxygens_on_Hf": 0.64}, "Y": {"effective_coordination_number": 5.1, "oxygen_bond_angstrom": 2.282, "share_of_its_oxygens_on_Si": 0.32, "share_of_its_oxygens_on_Hf": 0.75}}, "Si_O_Si_bridges": 43, "oxygens_on_one_Si": 10, "O_O_bonds": 0}, "structure_from_the_learned_potentials": {"cell_angstrom": [10.5, 10.5, 30.0], "elements": "O O O O O O O O O O Si O O Si O Si O Si Si Si O O Si O Si Si O O O O O O O O O Si Si Si Si O O O O Si Si Si Si O O O O O O Si O Si Si Si O Si Si O O O Si O O O O O O O O O Hf O O Hf O O O O Hf Hf O Hf Hf O O O O O O O Hf Hf Hf O O O Hf O O O O Hf O O O O O Hf Hf O O O O Hf O O O Hf Hf O O Hf Hf O O O Hf O Hf O O Hf Hf O Hf O Hf O O O O O O O Gd Y Y O O Y Y Gd Y O O O O O O Y", "tags": "11111101011001100110110011000111111010000000110010101101010001010100000021221212222211112112111112211221111222121222221121212211222221111121221111111111111111111111", "positions_angstrom": [[1.517, 6.582, 12.854], [6.387, 5.75, 12.385], [9.026, 10.344, 10.961], [1.107, 10.385, 10.756], [9.78, 6.085, 11.358], [6.494, 8.203, 21.071], [4.453, 9.65, 7.074], [10.0, 2.357, 11.071], [8.537, 1.467, 6.625], [7.744, 7.214, 10.606], [5.106, 4.718, 11.989], [7.376, 3.233, 5.312], [0.946, 4.693, 7.314], [1.445, 0.499, 12.231], [5.826, 0.486, 11.063], [6.876, 3.673, 9.236], [5.668, 2.308, 6.837], [6.14, 1.675, 12.219], [1.025, 2.94, 10.822], [7.638, 4.477, 6.353], [7.655, 4.649, 10.265], [7.041, 2.094, 9.583], [7.037, 1.801, 6.097], [3.736, 7.984, 9.133], [0.363, 5.532, 12.413], [10.232, 10.212, 9.869], [4.227, 7.091, 6.726], [0.634, 2.072, 6.906], [2.06, 8.692, 7.207], [8.802, 7.614, 15.449], [2.007, 2.014, 11.802], [4.409, 5.538, 10.711], [7.787, 1.625, 12.506], [1.132, 4.366, 11.558], [1.051, 7.683, 15.17], [10.15, 5.696, 7.338], [10.274, 7.42, 16.136], [1.544, 3.213, 7.643], [5.978, 0.838, 9.484], [6.539, 0.26, 5.72], [0.088, 8.867, 9.04], [5.784, 6.479, 8.703], [7.687, 3.846, 7.851], [4.573, 2.698, 7.963], [6.641, 7.334, 11.814], [4.732, 6.914, 9.877], [0.469, 8.68, 7.458], [9.09, 5.178, 6.213], [5.305, 7.886, 11.064], [5.279, 3.87, 8.878], [6.807, 8.15, 13.16], [10.352, 9.984, 6.682], [2.424, 10.398, 13.326], [9.213, 1.171, 11.913], [9.738, 0.863, 8.812], [2.121, 6.656, 14.398], [5.798, 6.813, 7.095], [8.678, 5.927, 10.207], [4.536, 1.378, 8.919], [9.944, 0.983, 7.212], [3.575, 8.362, 7.544], [10.418, 5.915, 16.77], [6.461, 5.6, 6.266], [5.241, 1.181, 13.448], [6.073, 9.755, 6.937], [5.762, 3.21, 11.696], [9.519, 5.755, 8.831], [6.605, 8.215, 6.785], [3.15, 3.108, 7.302], [6.627, 10.364, 8.353], [1.504, 2.949, 9.231], [10.481, 7.232, 6.941], [4.727, 1.4, 22.87], [3.022, 5.358, 21.049], [1.225, 8.121, 24.26], [1.222, 9.375, 22.677], [10.119, 2.837, 20.103], [6.474, 5.537, 23.16], [6.385, 9.609, 18.859], [1.227, 6.65, 22.872], [6.473, 4.162, 24.63], [8.221, 9.377, 22.677], [9.974, 5.539, 23.16], [4.726, 2.87, 24.262], [1.969, 5.116, 14.993], [1.239, 3.99, 20.552], [6.455, 1.33, 19.018], [4.401, 7.77, 19.766], [8.224, 6.653, 22.87], [9.953, 5.277, 20.964], [1.177, 0.602, 18.82], [1.228, 4.124, 22.68], [9.95, 10.239, 21.035], [8.397, 7.898, 19.383], [2.981, 6.507, 19.136], [1.253, 9.736, 20.343], [9.851, 1.571, 18.296], [2.976, 1.722, 24.688], [2.974, 4.163, 24.638], [1.442, 7.86, 19.692], [8.256, 3.939, 20.391], [9.97, 1.724, 24.687], [2.976, 6.974, 24.688], [6.483, 5.335, 21.056], [5.958, 5.586, 15.519], [6.428, 6.86, 19.583], [0.314, 2.776, 16.977], [6.474, 9.414, 24.635], [8.225, 1.405, 22.861], [4.725, 6.652, 22.868], [2.99, 10.3, 21.067], [9.972, 0.288, 23.161], [4.709, 4.039, 20.566], [6.473, 6.971, 24.687], [9.974, 6.973, 24.686], [4.731, 9.376, 22.675], [4.722, 4.125, 22.679], [2.974, 0.288, 23.16], [6.384, 2.859, 20.432], [7.98, 5.325, 18.964], [1.224, 1.4, 22.877], [4.893, 9.561, 20.483], [4.726, 8.121, 24.26], [8.07, 2.762, 18.51], [2.975, 9.414, 24.629], [8.224, 2.872, 24.256], [4.926, 7.194, 16.166], [8.393, 0.296, 18.981], [8.225, 4.129, 22.674], [6.479, 1.72, 24.684], [8.224, 8.122, 24.261], [9.973, 4.165, 24.631], [6.477, 0.285, 23.159], [2.991, 3.011, 19.969], [8.44, 4.312, 15.711], [10.483, 4.215, 15.571], [8.031, 9.483, 20.557], [4.514, 0.636, 19.201], [1.224, 2.873, 24.264], [6.508, 0.328, 21.059], [2.975, 5.535, 23.164], [9.97, 9.415, 24.632], [1.386, 5.168, 18.985], [0.759, 2.782, 14.345], [3.585, 7.389, 14.419], [2.754, 1.644, 15.9], [9.48, 0.431, 16.62], [4.87, 5.275, 19.0], [2.914, 3.019, 14.138], [4.741, 9.458, 13.69], [7.981, 9.057, 17.3], [9.927, 5.188, 13.706], [4.082, 4.5, 13.159], [0.714, 0.91, 15.374], [10.092, 6.536, 18.964], [6.827, 4.3, 17.24], [3.22, 1.826, 18.037], [6.45, 7.193, 17.569], [3.32, 6.902, 17.266], [10.152, 8.32, 17.472], [5.483, 9.011, 15.59], [5.454, 2.558, 17.697], [10.411, 0.648, 12.972], [7.783, 5.983, 14.372]]}, "structure_after_r2SCAN": {"cell_angstrom": [10.5, 10.5, 30.0], "elements": "O O O O O O O O O O Si O O Si O Si O Si Si Si O O Si O Si Si O O O O O O O O O Si Si Si Si O O O O Si Si Si Si O O O O O O Si O Si Si Si O Si Si O O O Si O O O O O O O O O Hf O O Hf O O O O Hf Hf O Hf Hf O O O O O O O Hf Hf Hf O O O Hf O O O O Hf O O O O O Hf Hf O O O O Hf O O O Hf Hf O O Hf Hf O O O Hf O Hf O O Hf Hf O Hf O Hf O O O O O O O Gd Y Y O O Y Y Gd Y O O O O O O Y", "tags": "11111101011001100110110011000111111010000000110010101101010001010100000021221212222211112112111112211221111222121222221121212211222221111121221111111111111111111111", "positions_angstrom": [[1.667, 6.695, 12.695], [6.454, 5.848, 12.329], [9.042, 10.386, 10.976], [1.116, 10.398, 10.766], [9.797, 6.172, 11.339], [6.787, 8.527, 20.919], [4.453, 9.65, 7.074], [10.005, 2.423, 11.06], [8.537, 1.467, 6.625], [7.764, 7.258, 10.515], [5.178, 4.804, 11.996], [7.376, 3.233, 5.312], [0.946, 4.693, 7.314], [1.455, 0.578, 12.216], [5.844, 0.53, 11.079], [6.876, 3.673, 9.236], [5.668, 2.308, 6.837], [6.171, 1.781, 12.18], [1.026, 3.004, 10.799], [7.638, 4.477, 6.353], [7.678, 4.659, 10.247], [7.046, 2.09, 9.564], [7.037, 1.801, 6.097], [3.736, 7.984, 9.133], [0.487, 5.65, 12.314], [10.241, 10.217, 9.879], [4.227, 7.091, 6.726], [0.634, 2.072, 6.906], [2.06, 8.692, 7.207], [8.976, 7.834, 15.281], [2.025, 2.07, 11.733], [4.428, 5.586, 10.728], [7.801, 1.689, 12.496], [1.175, 4.464, 11.429], [1.211, 7.891, 14.965], [10.15, 5.696, 7.338], [10.451, 7.633, 15.956], [1.544, 3.213, 7.643], [5.978, 0.838, 9.484], [6.539, 0.26, 5.72], [0.088, 8.867, 9.04], [5.784, 6.479, 8.703], [7.687, 3.846, 7.851], [4.573, 2.698, 7.963], [6.702, 7.42, 11.752], [4.746, 6.942, 9.881], [0.469, 8.68, 7.458], [9.09, 5.178, 6.213], [5.347, 7.952, 11.018], [5.279, 3.87, 8.878], [6.934, 8.274, 13.055], [10.352, 9.984, 6.682], [2.501, 10.57, 13.301], [9.235, 1.23, 11.911], [9.738, 0.863, 8.812], [2.277, 6.822, 14.254], [5.798, 6.813, 7.095], [8.69, 5.951, 10.199], [4.536, 1.378, 8.919], [9.944, 0.983, 7.212], [3.575, 8.362, 7.544], [10.562, 6.143, 16.628], [6.461, 5.6, 6.266], [5.196, 1.374, 13.388], [6.073, 9.755, 6.937], [5.827, 3.302, 11.616], [9.519, 5.755, 8.831], [6.605, 8.215, 6.785], [3.15, 3.108, 7.302], [6.627, 10.364, 8.353], [1.504, 2.949, 9.231], [10.481, 7.232, 6.941], [5.035, 1.748, 22.723], [3.321, 5.705, 20.906], [1.533, 8.469, 24.112], [1.53, 9.723, 22.529], [10.437, 3.185, 19.991], [6.781, 5.885, 23.012], [6.666, 9.941, 18.719], [1.535, 6.998, 22.724], [6.781, 4.51, 24.482], [8.529, 9.725, 22.529], [10.282, 5.886, 23.012], [5.034, 3.218, 24.114], [2.081, 5.346, 14.933], [1.546, 4.355, 20.42], [6.749, 1.643, 18.941], [4.698, 8.107, 19.607], [8.532, 7.001, 22.722], [10.253, 5.618, 20.827], [1.445, 0.886, 18.722], [1.535, 4.472, 22.532], [10.252, 10.565, 20.902], [8.684, 8.235, 19.234], [3.271, 6.848, 19.025], [1.553, 10.036, 20.252], [10.122, 1.898, 18.284], [3.284, 2.07, 24.54], [3.282, 4.511, 24.49], [1.724, 8.189, 19.545], [8.542, 4.29, 20.279], [10.278, 2.072, 24.539], [3.284, 7.322, 24.54], [6.77, 5.682, 20.921], [6.188, 5.842, 15.406], [6.713, 7.183, 19.44], [0.594, 3.011, 16.925], [6.782, 9.762, 24.488], [8.533, 1.753, 22.714], [5.032, 7.0, 22.721], [3.289, 10.609, 20.936], [10.28, 0.635, 23.013], [5.0, 4.376, 20.442], [6.781, 7.319, 24.539], [10.282, 7.321, 24.538], [5.038, 9.724, 22.527], [5.029, 4.473, 22.531], [3.282, 0.636, 23.012], [6.66, 3.21, 20.326], [8.263, 5.659, 18.857], [1.531, 1.748, 22.729], [5.188, 9.868, 20.37], [5.034, 8.469, 24.112], [8.368, 3.085, 18.47], [3.283, 9.762, 24.481], [8.532, 3.219, 24.108], [5.166, 7.439, 16.063], [8.668, 0.632, 18.925], [8.532, 4.477, 22.526], [6.787, 2.068, 24.537], [8.531, 8.47, 24.113], [10.281, 4.513, 24.484], [6.785, 0.633, 23.012], [3.279, 3.361, 19.852], [8.673, 4.488, 15.601], [10.745, 4.392, 15.467], [8.333, 9.795, 20.437], [4.822, 0.97, 19.152], [1.532, 3.221, 24.116], [6.814, 0.64, 20.928], [3.283, 5.883, 23.017], [10.277, 9.763, 24.484], [1.682, 5.517, 18.847], [0.994, 2.869, 14.301], [3.75, 7.547, 14.257], [2.99, 1.693, 15.876], [9.63, 0.749, 16.588], [5.167, 5.599, 18.872], [3.202, 2.794, 13.979], [4.802, 9.53, 13.548], [8.258, 9.396, 17.185], [10.117, 5.286, 13.628], [4.196, 4.542, 13.186], [0.908, 1.049, 15.43], [10.374, 6.855, 18.808], [7.068, 4.59, 17.149], [3.497, 2.078, 17.966], [6.676, 7.513, 17.428], [3.558, 7.183, 17.136], [10.411, 8.601, 17.25], [5.59, 9.247, 15.409], [5.736, 2.813, 17.598], [10.445, 0.744, 12.96], [8.004, 6.143, 14.267]]}, "run_times": ["melt and quench of 2 cells with the learned potential PET-MAD, 64 runs (164 atoms): 2,762 to 4,802 s each on 4 vCPUs (AMD EPYC, Intel Xeon).", "r²SCAN relaxation in VASP, 128 runs (164 atoms): 996 to 7,577 s each on 16 vCPUs (AMD EPYC, Intel Xeon).", "HSE06 single point in VASP, 4 runs (164 atoms): 1,537 to 2,194 s each on 16 vCPUs (AMD EPYC, Intel Xeon)."]}